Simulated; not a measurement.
{"material": "amorphous Ti₀.₇Mg₀.₃O₁.₇ on In₂AsP", "family": "amorphous insulators on silicon, germanium and other cubic channels", "design": {"channel": "In2AsP", "host": "Ti", "guest": "Mg", "share": 0.3, "nitrogen": 0}, "what": "one cell of amorphous Ti₀.₇Mg₀.₃O₁.₇", "formula": "Mg12Ti28O68", "method": "Quenched from the melt with the learned potential PET-MAD, which also gave the vibrations, and relaxed with its cell in r²SCAN (our DFT code). The gap with vibrations is from one snapshot, so its difference from the gap at rest is noisy. A gap is at Γ. It passes over one filled level for every 20 anions, and up to as many empty ones that are spread over fewer than ten atoms. The number of empty levels that are passed over is 2 in r²SCAN, 2 in HSE06, and in dielectric-dependent PBE0 2 at rest and 1 in the snapshot. So those four gaps may not all end on the same level. With 1 empty level passed over in each, and the same filled ones, the gaps would be 3.35, 4.59, 5.09 and 4.91 eV. Our DFT code is version 0.2.0, and VASP is version 6.6.1, in our patched build r10. PET-MAD gives forces in two ways, as the gradient of its energy and by a quicker direct prediction, which needn't agree with it. This cell was quenched with the gradient, and the glasses in the method's own check against measurements with the direct forces. The optical permittivity is from r²SCAN in VASP.", "check_against_measurements": {"summary": "This method failed its check, against internal photoemission from one group on 12 channels and photoemission from seven groups on silicon. Between channels, a change in the insulator's conduction edge over the channel's valence edge was 0.68 eV off (root mean square), where 0.5 was allowed and predicting no change gives 0.70. A change of insulator was 0.69 eV off for electrons, against 0.64, and 0.87 for holes, against 0.92. Without silica, both were about twice as far off as predicting no change. Against internal photoemission, the conduction edges of insulators other than silica lay 0.5 eV too low on silicon, on average, and 0.5 eV too high on germanium. Barriers for holes were 0.7 eV too high on average, and Al₂O₃'s and HfO₂'s on silicon 0.9 to 2.3 eV too high. Nine of the alloy channels weren't compared, SiGe among them. The channel's gap, which the barrier for electrons subtracts, is unchecked, as are the density, the permittivity and the bonds.", "properties": {}}, "caveats": ["By our own rule, a cell is partly crystallised if its cations' strongest Bragg peak is over half a perfect crystal's. Glassy ones have 0.15 to 0.4 of it, and some lie between.", "The hybrid's gaps of these glasses can miss those of real films by about 2 eV either way. Silica's is 9.9 eV against a measured 8.9 (Afanas'ev and Stesmans, 2000)."], "quench_ps": 15.0, "partly_crystallised": false, "density_g_cm3": 3.441, "optical_permittivity_zz": 4.485, "gap_ev": {"r2scan": 3.47, "hse06": 4.722, "dielectric_dependent_pbe0": 5.226, "dielectric_dependent_pbe0_with_vibrations": 4.912}, "cations": {"Mg": {"anions_around": 4.917, "median_bond_angstrom": 2.032}, "Ti": {"anions_around": 5.643, "median_bond_angstrom": 1.943}}, "largest_force_left_ev_angstrom": 0.023, "structure_from_learned_potential": {"lattice_angstrom": [[10.951, 0.0, 0.0], [0.0, 10.951, 0.0], [0.0, 0.0, 10.951]], "sites_fractional": [["O", 0.3128, 0.3953, 0.0683], ["Mg", 0.3793, 0.2429, 0.1485], ["O", 0.8911, 0.3852, 0.4502], ["O", 0.3609, 0.1799, 0.9577], ["Ti", 0.9075, 0.3579, 0.1676], ["Mg", 0.9266, 0.5648, 0.4299], ["O", 0.607, 0.1081, 0.9885], ["O", 0.8041, 0.2082, 0.1252], ["Mg", 0.5401, 0.9658, 0.1541], ["O", 0.4192, 0.6068, 0.3303], ["O", 0.5785, 0.7712, 0.4312], ["Ti", 0.6208, 0.4678, 0.1959], ["Ti", 0.7141, 0.2234, 0.9874], ["O", 0.9614, 0.5041, 0.2503], ["O", 0.9744, 0.1059, 0.6064], ["O", 0.5026, 0.9461, 0.7293], ["Ti", 0.0151, 0.8749, 0.3405], ["Ti", 0.8939, 0.9584, 0.585], ["O", 0.2613, 0.2182, 0.2911], ["O", 0.0954, 0.8138, 0.1865], ["O", 0.6112, 0.3699, 0.0512], ["O", 0.0704, 0.1996, 0.419], ["O", 0.7522, 0.3919, 0.2571], ["O", 0.2983, 0.9744, 0.8489], ["O", 0.4621, 0.3962, 0.2466], ["Ti", 0.9456, 0.8578, 0.0926], ["Ti", 0.9541, 0.2721, 0.5588], ["O", 0.5213, 0.0497, 0.4984], ["O", 0.8656, 0.8214, 0.2332], ["O", 0.5143, 0.8751, 0.001], ["O", 0.5414, 0.6023, 0.8706], ["O", 0.8994, 0.9322, 0.7532], ["O", 0.8429, 0.1789, 0.875], ["Ti", 0.7198, 0.3445, 0.4399], ["Ti", 0.7632, 0.3817, 0.7174], ["Ti", 0.1162, 0.1221, 0.247], ["O", 0.1554, 0.98, 0.3509], ["O", 0.2831, 0.7927, 0.0157], ["O", 0.5498, 0.2827, 0.4597], ["O", 0.1891, 0.8341, 0.6902], ["Ti", 0.4403, 0.4458, 0.422], ["O", 0.6131, 0.4959, 0.388], ["Ti", 0.6457, 0.6218, 0.5186], ["Ti", 0.3308, 0.5128, 0.1838], ["O", 0.3612, 0.7304, 0.8108], ["O", 0.7861, 0.6726, 0.4586], ["O", 0.7434, 0.1912, 0.3696], ["O", 0.8878, 0.9737, 0.4041], ["Ti", 0.3334, 0.9287, 0.6787], ["Mg", 0.9579, 0.5667, 0.9207], ["O", 0.0721, 0.9176, 0.9447], ["Ti", 0.4373, 0.1803, 0.5744], ["Ti", 0.5752, 0.8673, 0.5991], ["Mg", 0.7436, 0.8399, 0.3729], ["O", 0.7739, 0.2573, 0.5966], ["O", 0.3415, 0.317, 0.5132], ["Ti", 0.1387, 0.7223, 0.5573], ["Ti", 0.4408, 0.7333, 0.9704], ["O", 0.0383, 0.2597, 0.1868], ["Ti", 0.0428, 0.6405, 0.1956], ["O", 0.0289, 0.7004, 0.3685], ["O", 0.4034, 0.8401, 0.5545], ["Ti", 0.4085, 0.7639, 0.3852], ["Ti", 0.2218, 0.0858, 0.9502], ["O", 0.4263, 0.6141, 0.0895], ["O", 0.9878, 0.0162, 0.1941], ["O", 0.4929, 0.1291, 0.2277], ["Ti", 0.5896, 0.1138, 0.3576], ["Mg", 0.4838, 0.0282, 0.8875], ["O", 0.2385, 0.5914, 0.6498], ["O", 0.115, 0.3586, 0.5722], ["Mg", 0.4533, 0.3116, 0.8663], ["O", 0.6011, 0.7138, 0.6576], ["O", 0.9506, 0.6862, 0.0571], ["O", 0.6812, 0.5834, 0.0913], ["Ti", 0.109, 0.4855, 0.682], ["Mg", 0.9873, 0.2997, 0.8798], ["Ti", 0.4109, 0.587, 0.7265], ["Mg", 0.2543, 0.8872, 0.1726], ["Mg", 0.2285, 0.5056, 0.9482], ["Ti", 0.2053, 0.3169, 0.4142], ["O", 0.1124, 0.6633, 0.8721], ["O", 0.221, 0.0576, 0.1166], ["O", 0.914, 0.4061, 0.0131], ["O", 0.4646, 0.5378, 0.5678], ["Mg", 0.1296, 0.0495, 0.5164], ["O", 0.0173, 0.5963, 0.5942], ["O", 0.7312, 0.9191, 0.563], ["Ti", 0.1864, 0.8039, 0.8751], ["O", 0.4089, 0.8638, 0.2563], ["O", 0.8436, 0.9529, 0.9987], ["O", 0.4743, 0.2021, 0.724], ["O", 0.2435, 0.7378, 0.4384], ["Mg", 0.8261, 0.0736, 0.2524], ["O", 0.667, 0.9803, 0.2811], ["O", 0.0337, 0.8688, 0.5309], ["O", 0.7965, 0.528, 0.8374], ["O", 0.2547, 0.4595, 0.3484], ["Ti", 0.6629, 0.5116, 0.9379], ["O", 0.3605, 0.4596, 0.8127], ["O", 0.7067, 0.476, 0.5972], ["Ti", 0.9342, 0.026, 0.8812], ["O", 0.0983, 0.4398, 0.846], ["O", 0.1776, 0.5755, 0.1269], ["O", 0.6458, 0.3485, 0.8384], ["O", 0.9366, 0.364, 0.7094], ["O", 0.2901, 0.0708, 0.5977], ["O", 0.0818, 0.1488, 0.8882]]}, "structure_after_r2scan": {"lattice_angstrom": [[11.373, 0.06, 0.064], [0.06, 10.773, -0.198], [0.064, -0.198, 10.718]], "sites_fractional": [["O", 0.326, 0.399, 0.0515], ["Mg", 0.3812, 0.2399, 0.1537], ["O", 0.8935, 0.3876, 0.4471], ["O", 0.3565, 0.169, 0.9681], ["Ti", 0.8987, 0.353, 0.1645], ["Mg", 0.9323, 0.5685, 0.4387], ["O", 0.614, 0.0975, 0.9861], ["O", 0.8039, 0.2024, 0.123], ["Mg", 0.5394, 0.9555, 0.1581], ["O", 0.42, 0.603, 0.3398], ["O", 0.5866, 0.7742, 0.4314], ["Ti", 0.6183, 0.4656, 0.1968], ["Ti", 0.717, 0.2133, 0.9807], ["O", 0.959, 0.5051, 0.2461], ["O", 0.9761, 0.114, 0.6103], ["O", 0.4976, 0.9662, 0.7294], ["Ti", 0.0168, 0.8778, 0.3422], ["Ti", 0.8929, 0.9685, 0.585], ["O", 0.2521, 0.2243, 0.2836], ["O", 0.0979, 0.8092, 0.1876], ["O", 0.6142, 0.3602, 0.055], ["O", 0.0747, 0.2058, 0.422], ["O", 0.7535, 0.3993, 0.2576], ["O", 0.2976, 0.9673, 0.8516], ["O", 0.4598, 0.3941, 0.246], ["Ti", 0.9563, 0.85, 0.0901], ["Ti", 0.9602, 0.2817, 0.5577], ["O", 0.5249, 0.0526, 0.5015], ["O", 0.8781, 0.8044, 0.2306], ["O", 0.5062, 0.8703, 0.9989], ["O", 0.5126, 0.5642, 0.8682], ["O", 0.9131, 0.9188, 0.7467], ["O", 0.8505, 0.1624, 0.8724], ["Ti", 0.7229, 0.3493, 0.4379], ["Ti", 0.7649, 0.3789, 0.7137], ["Ti", 0.111, 0.128, 0.2497], ["O", 0.1518, 0.9842, 0.351], ["O", 0.2806, 0.7863, 0.016], ["O", 0.5528, 0.2875, 0.4636], ["O", 0.197, 0.8414, 0.6803], ["Ti", 0.4489, 0.4442, 0.4272], ["O", 0.6114, 0.4973, 0.3885], ["Ti", 0.655, 0.63, 0.5245], ["Ti", 0.335, 0.5135, 0.1869], ["O", 0.3679, 0.7336, 0.8037], ["O", 0.7918, 0.6755, 0.4602], ["O", 0.7391, 0.1914, 0.3624], ["O", 0.8817, 0.9665, 0.4034], ["Ti", 0.3392, 0.9343, 0.6754], ["Mg", 0.9332, 0.5514, 0.9147], ["O", 0.0797, 0.9111, 0.9417], ["Ti", 0.4384, 0.1894, 0.5785], ["Ti", 0.5831, 0.8819, 0.6006], ["Mg", 0.7491, 0.834, 0.3657], ["O", 0.78, 0.2557, 0.587], ["O", 0.346, 0.3206, 0.5089], ["Ti", 0.1435, 0.7293, 0.5415], ["Ti", 0.4316, 0.7287, 0.9708], ["O", 0.0303, 0.257, 0.1789], ["Ti", 0.0452, 0.635, 0.1961], ["O", 0.0397, 0.6975, 0.3767], ["O", 0.4155, 0.8345, 0.5594], ["Ti", 0.4159, 0.767, 0.3886], ["Ti", 0.2162, 0.0789, 0.9555], ["O", 0.4231, 0.6211, 0.1016], ["O", 0.9863, 0.0119, 0.1995], ["O", 0.4932, 0.1257, 0.2321], ["Ti", 0.593, 0.1131, 0.3586], ["Mg", 0.4776, 0.0299, 0.8998], ["O", 0.2484, 0.6025, 0.6224], ["O", 0.1165, 0.3682, 0.5828], ["Mg", 0.3968, 0.3266, 0.8833], ["O", 0.6235, 0.7332, 0.6623], ["O", 0.9712, 0.6757, 0.0436], ["O", 0.6638, 0.5832, 0.0898], ["Ti", 0.1271, 0.5062, 0.6986], ["Mg", 0.9831, 0.2912, 0.8756], ["Ti", 0.3889, 0.5796, 0.7202], ["Mg", 0.2521, 0.8834, 0.1911], ["Mg", 0.2068, 0.5099, 0.9564], ["Ti", 0.207, 0.3266, 0.4204], ["O", 0.1377, 0.654, 0.8416], ["O", 0.2125, 0.0478, 0.1198], ["O", 0.8934, 0.3968, 0.0073], ["O", 0.4759, 0.5395, 0.5772], ["Mg", 0.1332, 0.052, 0.525], ["O", 0.0305, 0.6032, 0.6037], ["O", 0.7319, 0.9415, 0.575], ["Ti", 0.1952, 0.8038, 0.8667], ["O", 0.4119, 0.8647, 0.2578], ["O", 0.856, 0.942, 0.9979], ["O", 0.4601, 0.235, 0.7303], ["O", 0.2505, 0.7608, 0.4251], ["Mg", 0.8226, 0.0667, 0.2453], ["O", 0.6695, 0.9739, 0.2766], ["O", 0.0379, 0.88, 0.5284], ["O", 0.7752, 0.5363, 0.8379], ["O", 0.2509, 0.4653, 0.3507], ["Ti", 0.6485, 0.4987, 0.9339], ["O", 0.3052, 0.4596, 0.7965], ["O", 0.7097, 0.4769, 0.5914], ["Ti", 0.9425, 0.0169, 0.8791], ["O", 0.0779, 0.4428, 0.8581], ["O", 0.1823, 0.5693, 0.1348], ["O", 0.6665, 0.3318, 0.8402], ["O", 0.9274, 0.3652, 0.7147], ["O", 0.2957, 0.0769, 0.596], ["O", 0.084, 0.1445, 0.8896]]}, "run_times": ["r²SCAN and HSE06 on the channel's crystal in our DFT code (8 atoms): 118 s on 16 vCPUs (AMD EPYC).", "melt and quench of the insulator on the channel with PET-MAD, 10 runs (254 atoms): 602 to 1,450 s each on 16 vCPUs (AMD EPYC, Intel Xeon).", "r²SCAN relaxation of the stack in our DFT code, 10 runs (254 atoms): 423 to 854 s each on 16 vCPUs (AMD EPYC, Intel Xeon).", "melt, quench and vibrations of the glass with PET-MAD, on its energy's gradient, 6 runs (108 atoms): 3,245 to 3,509 s each on 4 vCPUs (AMD EPYC).", "r²SCAN relaxation of the glass in our DFT code, 6 runs (108 atoms): 197 to 455 s each on 16 vCPUs (AMD EPYC).", "levels of the glass in our DFT code, once with HSE06 and twice with dielectric-dependent PBE0, 6 runs (108 atoms): 265 to 633 s each on 16 vCPUs (AMD EPYC, Intel Xeon)."]}